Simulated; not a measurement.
{"formula": "Co2Si", "space_group": "Pnma", "property": "relaxed structure and ground state", "method": {"name": "optB88-vdW", "program": "VASP 6.6.1", "in_general": "The crystal is relaxed with density functional theory in VASP, a plane-wave PAW code, using optB88-vdW, a nonlocal van der Waals functional, with spin. DFT starts from a learned potential's guess (PET-MAD or PET-OMat) where that lies near the starting structure, and from the starting structure too where the guess goes far. A few collinear magnetic orders are tried wherever a moment survives, and the relaxation keeps the starting symmetry unless such an order lowers it. All this is at 0 K, for perfectly ordered crystals, without zero-point energy, spin–orbit coupling or a Hubbard U. VASP gives the energies, forces and stresses, and our own optimiser moves the atoms and the cell, with the stress corrected for the finite cutoff.", "caveats": ["This functional's exchange is a GGA's, which makes a magnetic insulator's gap far too narrow, or closes it. In our test rev-vdW-DF2 gave NiCl₂ 1.0 eV, where HSE06 gave 4.2."]}, "notes": ["This functional's exchange is a GGA's, which makes a magnetic insulator's gap far too narrow, or closes it. In our test rev-vdW-DF2 gave NiCl₂ 1.0 eV, where HSE06 gave 4.2."], "structure": {"cell": {"a": 4.905, "b": 3.708, "c": 7.037}, "sites": [["Co", "4c", 0.0354, 0.25, 0.2159], ["Co", "4c", 0.1727, 0.25, 0.565], ["Si", "4c", 0.206, 0.25, 0.894]], "relaxed_in": "optB88-vdW", "starting_structure": "a measured one from the Crystallography Open Database", "before_relaxation": {"space_group": "Pnma", "cell": {"a": 4.918, "b": 3.738, "c": 7.109}, "sites": [["Co", "4c", 0.038, 0.25, 0.218], ["Co", "4c", 0.174, 0.25, 0.562], ["Si", "4c", 0.202, 0.25, 0.889]]}}, "values": {"volume_Å3_per_atom": 10.66, "density_g_per_cm3": 7.58, "formation_energy_eV_per_atom": -0.369, "band_gap_eV": 0.0, "magnetic_order": "ferromagnetic", "net_spin_moment_μB_per_formula_unit": 0.54, "largest_atomic_spin_moment_μB": 0.39}, "measured": ["Measured at an unlisted temperature: a = 4.918 Å, b = 3.738 Å and c = 7.109 Å (Wyckoff, Crystal Structures, volume 1, 1963; COD 9009209). The relaxed volume is 2.1% smaller. In the measured cell, the relaxed fractional coordinates put every atom within 0.05 Å of its measured place."], "notes_on_the_results": {"notes": ["Relaxed Co₂Si: space group Pnma, 12 atoms in the primitive cell, 10.66 Å³ per atom, 7.58 g/cm³", "Neighbours: Co1 has 5 Si (2 at 2.33, 1 at 2.41 and 2 at 2.57 Å) and 8 Co at 2.50 to 2.66 Å. Co2 has 5 Si (4 at 2.29 to 2.32 and 1 at 2.63 Å) and 8 Co at 2.55 to 2.67 Å. Si has 10 Co at 2.29 to 2.63 Å. The shortest Si–Si distance is 3.12 Å.", "Formation energy: −0.369 eV per atom, from ferromagnetic hcp Co (space group P6_3/mmc) and Si (space group Fd-3m).", "Magnetism: ferromagnetic, with a net moment of 0.54 μB per formula unit (μ₀M = 0.196 T). The moments within atomic spheres, whose radii are about 0.4 of each atom's shortest bond and so grow with it, are Co1 0.39, Co2 0.21 μB. DFT often gives a metal weak moments that the real one lacks, so these may not be real.", "This is the lowest state found from 53 collinear starts. On the structure relaxed from parallel spins, rougher runs with fewer k-points give the states these energies in meV per Co, by the share of Co1–Co1 pairs that are opposed: parallel, 0; half at 3.58 Å (0.2 μB on only half of the Co), +5.0; no moments, +5.5. With each relaxed and with the full k-points, the best other state lies 4.2 meV per Co higher.", "Band gap (optB88-vdW): none, so it is a metal. The density of states at the Fermi level, averaged over about 0.1 eV, is 0.85 per eV per atom. Its spin polarisation is 6%, in favour of the majority spin."]}, "run_times": {"this_calculation": ["VASP, optB88-vdW single point, 49 runs (12 atoms): from 76 s (180 k-points, light settings) to 7.6 min (180 k-points, spin-polarised, light settings) on 16 vCPUs, summing to 3.5 h.", "VASP, optB88-vdW single point, 8 runs (24 atoms, spin-polarised, light settings): from 5.4 min to 11 min (both of those: 120 k-points) on 32 vCPUs (AMD EPYC), summing to 64 min.", "The learned potential PET-OMat, finite-difference Hessian to precondition DFT's relaxation, 2 runs (12 atoms): 8 to 11 s each on 4 vCPUs (AMD EPYC).", "VASP, optB88-vdW relaxation, 2 runs (12 atoms, 144 k-points): 5.6 min (3 steps) and 9.3 min (spin-polarised, 4 steps) on 16 vCPUs.", "VASP, optB88-vdW single point with band energies (12 atoms, 360 k-points, bands at 180 k-points, spin-polarised): 22 min on 16 vCPUs (Intel Xeon).", "Together these used 100 vCPU-hours."]}}